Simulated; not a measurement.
{"formula": "MgZnSe2", "space_group": "Cm", "property": "surface energy and band edges", "of": {"face": "(2 0 -1)", "terminations": ["Se, with Mg at 0.39 Å beneath it as cut", "Zn, with Se at 0.36 Å beneath it as cut"]}, "method": {"name": "r²SCAN+rVV10 on a slab", "program": "dft"}, "notes": ["The cut breaks 5.5 Zn–Se (2.45 Å) and 2.7 Mg–Se (2.56 Å) bonds per nm², for the two new faces together.", "The slab's two sides differ, so its energy and stress are their means, and any pair of numbers is in the order of the terminations.", "The slab is bare and stoichiometric. A learned potential (PET-OMat) chose its cut.", "The remaining notes are on the crystal's structure and ground state.", "The gap in r²SCAN+rVV10 is typically 20 to 30% too narrow, by our tests."], "caution": "Some of these results are doubtful; see the notes after them.", "values": {"mean_surface_energy_J_per_m2": null, "ionisation_energy_eV": null, "electron_affinity_eV": null}, "structure": {"cell": {"a": 13.558, "b": 4.078, "c": 7.106, "beta": 99.82}, "sites": [["Mg", "2a", 0, 0, 0], ["Mg", "2a", 0.2461, 0, 0.7402], ["Zn", "2a", 0.4944, 0, 0.492], ["Zn", "2a", 0.7483, 0, 0.2495], ["Se", "2a", 0.1913, 0, 0.0683], ["Se", "2a", 0.4371, 0, 0.8005], ["Se", "2a", 0.6781, 0, 0.5452], ["Se", "2a", 0.932, 0, 0.3161]], "relaxed_in": "r²SCAN+rVV10", "starting_structure": "a calculated one from the Alexandria database", "slab": {"atoms": 32, "thickness_A": 21.2, "surface_cell": {"a": 4.08, "b": 9.17, "gamma": 77.2}}}, "ground_state": {"method": "r²SCAN+rVV10", "program": "dft", "energy_above_hull_meV_per_atom": 26, "magnetic_order": "none"}, "notes_on_the_results": {"notes": ["As cut, the slab has an electric field inside, from a polar cut or from charge that passes between its sides, and it wasn't relaxed. Another termination of this face needn't have one. Such a field tilts a slab's levels, and makes its energy depend on its thickness. So its figures are unreliable, and none is given as a value."], "on_the_method": {"known_error": "None applies, since it gives no value."}}, "run_times": {"this_property": ["The learned potential PET-OMat, first guess at the structure, which DFT may not use (8 atoms): 7 s on 4 vCPUs (AMD EPYC).", "The learned potential PET-OMat, screening and relaxations of candidate slabs, 4 runs (at most 128 atoms): from 52 s (1 face) to 3.0 min (16 faces) on 16 vCPUs, summing to 5.8 min.", "r²SCAN+rVV10 relaxation in a fixed cell, 6 runs (cell with vacuum): from 27 s (48 atoms, 4 k-points, 4 steps) to 95 s (72 atoms, 6 k-points, 5 steps) on 16 vCPUs (AMD EPYC), summing to 6.0 min.", "r²SCAN+rVV10 single point, 15 runs: from 15 s (48 atoms, 2 k-points, cell with vacuum) to 2.0 min (32 atoms, 84 k-points, cell with vacuum) on 16 vCPUs (AMD EPYC), summing to 13 min.", "r²SCAN+rVV10 single point, 5 runs: from 10 s (8 atoms, 60 k-points) to 48 s (48 atoms, 2 k-points, cell with vacuum) on 4 vCPUs (AMD EPYC), summing to 1.8 min.", "r²SCAN+rVV10 single point with band energies, 3 runs (72 atoms, cell with vacuum): from 3.6 min (6 k-points, bands at 17 k-points) to 5.1 min (5 k-points, bands at 15 k-points) on 16 vCPUs, summing to 12 min.", "r²SCAN+rVV10 single point with band energies, 2 runs (8 atoms, bands at 1 k-point): 9 s (36 k-points) and 11 s (64 k-points) on 4 vCPUs (AMD EPYC).", "HSE06 single point (8 atoms, 64 k-points): 16 s on 16 vCPUs (AMD EPYC).", "HSE06 single point, 3 runs (48 atoms, cell with vacuum): from 7.6 min (2 k-points) to 26 min (3 k-points) on 16 vCPUs (AMD EPYC), summing to 41 min.", "Together these used 21 vCPU-hours.", "These runs were for 5 cuts of its faces together."]}}